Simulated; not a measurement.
{"formula": "GaAlSb2", "space_group": "P-4m2", "property": "a dopant's or impurity's charge states, levels and formation energy", "of": {"defect": "Si on Al's site"}, "series": ["Guests on Al's site in GaAlSb2 (P-4m2)", "Si on Al's site in different crystals"], "results": {"r²SCAN+rVV10": {"method": {"name": "r²SCAN+rVV10 supercell at one k-point, searched from several starting structures in PBEsol, corrected for its size, and set against HSE06's band edges, with the energies of the states that are stable or nearly so from a larger supercell of 96 atoms at four k-points", "program": "VASP 6.6.1 for the supercells and the alignment of the band edges, and our DFT code for the host's permittivities, gap in HSE06 and competing phases, with our own scripts for the search, the relaxations and the size correction", "known_error": "As it's run here, 16 levels of single donors were 0.12 eV from measured ones on average, or 39% of their mean depth. It gave no value for 4 more, which may be the harder ones. The tests of the method as it's run here weren't blind: the calculation, and our rules for which values count, were refined after results on those cases had been seen, though nothing was fitted to them. With earlier builds and no larger supercell, a blind test missed our pass mark on 20 donors, whose depths were 0.15 eV from measured ones on average (75% of the mean depth). Formation energies were checked only for 8 interstitial 3d metals in Si, and were 0.43 eV (16%) from measured ones on average, and mostly too low.", "formation_energies": "They are VASP's, all shifted by under 0.01 eV, which is our DFT code's difference from it on single points at a charge of +1, each with its own elements. That is because VASP's PAW files here are lighter."}, "values": {"host_band_gap_in_HSE06_eV": 1.09, "stable_charges": [1, 0], "transition_levels": [{"charges": "+1/0", "rests_on": "a hydrogen-like model with r²SCAN's band mass", "above_valence_band_eV": 1.08, "below_conduction_band_eV": 0.01, "kind": "shallow donor"}], "formation_energy_with_fermi_level_at_valence_band_top_eV": {"+1": 0.07, "0": 1.16, "-1": 2.8}, "formation_energy_with_fermi_level_in_mid_gap_eV": 0.62, "growth_for_these_energies": {"favours_the_defect": "most", "chemical_potentials_from_elements_at_0_K_eV": {"Si": 0.0, "Al": -0.48}, "in_equilibrium_with": ["elemental Sb", "elemental Si", "solid AlSb from the Materials Project"]}}, "bader_charges": {"method": "Bader's partition of r²SCAN+rVV10's density in our DFT code, on VASP's structures and spins, in units of e. They are usually much smaller than formal charges.", "by_the_cell's_charge": {"+1": {"guest": 0.21, "atom_that_it_replaces": 1.84, "nearest_neighbours": [{"element": "Sb", "count": 4, "mean_charge": -0.63, "in_the_perfect_crystal": -1.12}]}}}, "second_code": {"method": "Our DFT code repeated the stable states in r²SCAN+rVV10 as single points on VASP's structures and spins, with its own PAW files and its own energies of the elements. It then searched each for a lower electronic state, with the spin free and the atoms held. The structures, the band edges, any change in a larger supercell and any hydrogen-like estimate are taken from the first calculation, so those aren't checked.", "formation_energy_from_the_elements_in_mid_gap": {"VASP_eV": 1.1, "dft_eV": 1.1, "difference_as_percent": -0.1}, "search_by_charge": {"+1": "It found no state more than 0.05 eV lower."}}}, "HSE06": {"method": {"name": "HSE06 supercell at one k-point, with the atoms relaxed from where r²SCAN+rVV10 left them after a search in PBEsol, and corrected for its size, with r²SCAN+rVV10's changes of energy in a larger supercell of 96 atoms at four k-points", "program": "Our DFT code, after the semilocal runs in VASP 6.6.1, with our own scripts for the search, the relaxations and the size correction", "known_error": "As it's run here, 19 levels of single donors were 0.10 eV from measured ones on average, or 32% of their mean depth. It gave no value for 1 more, which may be the harder ones. The tests of the method as it's run here weren't blind: the calculation, and our rules for which values count, were refined after results on those cases had been seen, though nothing was fitted to them. With an earlier build of VASP, no larger supercell and the atoms held, a blind test missed our pass mark on 20 donors, whose depths were 0.13 eV from measured ones on average (59% of the mean depth)."}, "values": {"host_band_gap_eV": 1.09, "stable_charges": [1, 0], "transition_levels": [{"charges": "+1/0", "rests_on": "a hydrogen-like model with r²SCAN's band mass", "above_valence_band_eV": 1.08, "below_conduction_band_eV": 0.01, "kind": "shallow donor"}]}}, "DD-RSH-CAM": {"method": {"name": "DD-RSH-CAM supercell at one k-point, with the atoms relaxed from where r²SCAN+rVV10 left them after a search in PBEsol, and corrected for its size, with r²SCAN+rVV10's changes of energy in a larger supercell of 96 atoms at four k-points", "program": "Our DFT code, after the semilocal runs in VASP 6.6.1, with our own scripts for the search, the relaxations and the size correction", "known_error": "As it's run here, 20 levels of single donors were 0.15 eV from measured ones on average, or 50% of their mean depth, and mostly too deep. The tests of the method as it's run here weren't blind: the calculation, and our rules for which values count, were refined after results on those cases had been seen, though nothing was fitted to them. With an earlier build of VASP, no larger supercell and the atoms held, a blind test missed our pass mark on 17 donors, whose depths were 0.19 eV from measured ones on average (79% of the mean depth)."}, "values": {"host_band_gap_eV": 1.16, "stable_charges": [1, 0], "transition_levels": [{"charges": "+1/0", "rests_on": "a hydrogen-like model with r²SCAN's band mass", "above_valence_band_eV": 1.15, "below_conduction_band_eV": 0.01, "kind": "shallow donor"}]}}}, "agreement": "The functionals r²SCAN+rVV10, HSE06 and DD-RSH-CAM agree that this defect can turn positive (a donor level), and that it is stable at a charge of +1 and 0. A level counts here however deep it is, and needn't dope the crystal. The one level that can be compared is (+1/0): r²SCAN+rVV10, HSE06 and DD-RSH-CAM make it shallow by the same hydrogen-like model, and differ by under 1% of the gap. These results aren't independent: the hybrids start from r²SCAN+rVV10's structures and spins, or from each other's, and try no other charge, and r²SCAN+rVV10 takes HSE06's band edges.", "formation_energy_from_the_elements_in_mid_gap": {"about": "The guest comes from its element at 0 K, and any atom that it replaces returns to its own, so no compound limits their chemical potentials. The Fermi level is in the middle of HSE06's gap, and each method has its own lowest charge there. The elements have r²SCAN's structures and magnetic orders in each method, but for weak moments and moves worth under 0.05 eV, and any change that r²SCAN found in a larger supercell is added in each. Unless it's noted otherwise, the r²SCAN and rev-vdW-DF2 values are VASP's, shifted by our DFT code's difference from it on single points in r²SCAN. The HSE06 value comes from the same code and supercells as its levels, with no dispersion forces. The rev-vdW-DF2 value comes from single points in VASP on r²SCAN's structures and spins, at each charge within 0.5 eV of the lowest in r²SCAN. HSE06's and rev-vdW-DF2's formation energies haven't been checked against measurements.", "r²SCAN+rVV10": {"program": "VASP, shifted towards our DFT code", "charge": 1, "energy_eV": 1.1}, "HSE06": {"program": "our DFT code", "charge": 1, "energy_eV": 1.18, "by_charge_with_fermi_level_at_valence_band_top_eV": {"+1": 0.63}}, "rev-vdW-DF2": {"program": "VASP, shifted towards our DFT code", "charge": 1, "energy_eV": 1.02}, "agreement": {"on_the_sign": "they agree", "spread_eV": 0.16, "spread_as_percent_of_the_mean_size": 15}}, "explaining_quantities": {"about": "These are for the first supercell, and the charges that came out stable, except those whose energy is only an estimate. Each functional relaxes from the last one's structure, and stops once it's predicted to gain under 8 meV more (16 in r²SCAN, after its first step), so distances may be a few hundredths of an Å off its own minimum, or still the last one's. One k-point can split bonds that should be equal, by as much as 6% for a soft centre in a narrow gap, and so a splitting of that size doesn't show a real distortion. A guest's move off its site may be false too. Orbitals are Kohn–Sham ones at the supercell's one k-point, which misses the band edges, and count from that functional's own valence-band top with no correction for the cell's charge, so they aren't transition levels. The nearest atoms needn't all be bonded.", "host_band_edges_on_r²SCAN+rVV10's_structure_with_the_mean_potentials_aligned": {"r²SCAN+rVV10": {"valence_band_top_eV": 0.0, "conduction_band_bottom_eV": 0.73}, "HSE06": {"valence_band_top_eV": -0.23, "conduction_band_bottom_eV": 0.86}}, "host_static_permittivity_in_r²SCAN_principal_values": [13.6, 13.6, 13.6], "r²SCAN+rVV10": {"moments_and_shares": "within VASP's atomic spheres", "nearest_atoms_of_the_replaced_atom_Å": {"Sb": [2.66, 2.66, 2.66, 2.66]}, "by_charge": {"+1": {"no_atom_moved_in_this_functional": true, "nearest_atoms_Å": {"Sb": [2.61, 2.61, 2.62, 2.62]}, "guest_off_its_site_Å": 0.01, "largest_move_of_a_host_atom_Å": 0.05, "the_cell's_moment_μB": 0, "highest_filled_orbital": {"eV": -0.22, "percent_on_the_guest": 1}, "lowest_empty_orbital": {"eV": 1.32, "percent_on_the_guest": 22}}}}, "HSE06": {"moments_and_shares": "Hirshfeld's and Voronoi's, in our DFT code", "nearest_atoms_of_the_replaced_atom_Å": {"Sb": [2.65, 2.65, 2.66, 2.66]}, "by_charge": {"+1": {"no_atom_moved_in_this_functional": true, "nearest_atoms_Å": {"Sb": [2.61, 2.61, 2.62, 2.62]}, "guest_off_its_site_Å": 0.01, "largest_move_of_a_host_atom_Å": 0.05, "the_cell's_moment_μB": 0, "highest_filled_orbital": {"eV": -0.26, "percent_on_the_guest": 1}, "lowest_empty_orbital": {"eV": 1.69, "percent_on_the_guest": 12}}}}, "DD-RSH-CAM": {"moments_and_shares": "Hirshfeld's and Voronoi's, in our DFT code", "nearest_atoms_of_the_replaced_atom_Å": {"Sb": [2.65, 2.65, 2.65, 2.65]}, "by_charge": {"+1": {"no_atom_moved_in_this_functional": true, "nearest_atoms_Å": {"Sb": [2.6, 2.6, 2.61, 2.61]}, "guest_off_its_site_Å": 0.01, "largest_move_of_a_host_atom_Å": 0.05, "the_cell's_moment_μB": 0, "highest_filled_orbital": {"eV": -0.25, "percent_on_the_guest": 1}, "lowest_empty_orbital": {"eV": 1.66, "percent_on_the_guest": 12}}}}}, "structure": {"host": {"relaxed_in": "r²SCAN+rVV10", "relaxed_by": "our DFT code", "cell": {"a": 4.338, "c": 6.129}, "sites": [["Ga", "1a", 0, 0, 0], ["Al", "1c", 0.5, 0.5, 0.5], ["Sb", "2g", 0, 0.5, 0.2487]], "starting_structure": "an ordered model of a disordered alloy, made by putting other elements into a structure from the Materials Project or the Crystallography Open Database and relaxing it with the learned potential PET-OMat"}, "defect_in_r²SCAN+rVV10": {"supercell_vectors_Å": [[-4.338, -8.677, -6.129], [4.338, -8.677, 6.129], [-8.677, 4.338, 6.129]], "the_16_nearest_atoms_from_the_guest_by_charge_Å": {"+1": [["Sb", 0.0, 2.13, 1.51], ["Sb", 0.0, -2.13, 1.51], ["Sb", -2.14, 0.01, -1.51], ["Sb", 2.14, 0.0, -1.52], ["Ga", 2.14, -2.19, -3.05], ["Ga", 2.19, 2.13, 3.06], ["Ga", -2.14, -2.18, -3.06], ["Ga", 2.19, -2.13, 3.06], ["Ga", -2.14, 2.2, -3.05], ["Ga", 2.15, 2.19, -3.05], ["Ga", -2.19, 2.14, 3.06], ["Ga", -2.19, -2.14, 3.06], ["Al", -4.33, 0.01, 0.05], ["Al", 4.34, -0.01, 0.02], ["Al", -0.01, -4.34, -0.03], ["Al", 0.01, 4.35, -0.02]]}}}, "notes": {"on all the methods": ["Charges from +1 to −3 were calculated, in a supercell of 48 atoms whose images lie 11.5 Å apart. There, at one mean-value k-point, away from Γ, VASP relaxed 37 defect structures with PBEsol, and then, with r²SCAN+rVV10, the best at each charge that the defect held. A relaxation stops, often at its first step in the second functional, once it is predicted to gain under 4 meV more in the first or 8 meV in the second (16 after its first step), and that gain is counted. One that runs out of steps may have up to 50 meV left. The size correction (after Kumagai and Oba) uses a static permittivity of 13.6. Of the structures in PBEsol, 16 began from random distortions, at charges of +1 and 0. Where PBEsol left other forms near the best there, the lowest few were relaxed in r²SCAN+rVV10 too. Last, three in PBEsol began from the best structure of a nearby charge. That stage found no clearly lower state that is counted.", "Only the nearest neighbours are listed, so longer bonds may be left out.", "Every value leaves out spin–orbit coupling, which in r²SCAN+rVV10 narrows the host's gap by 0.21 eV (28%).", "The host was relaxed with its symmetry kept. On a coarser k-mesh that both codes took, VASP's gap with the supercell's PAW files differs from our DFT code's in HSE06 by +0.032 eV (+2.9%), and in DD-RSH-CAM by +0.132 eV (+11.2%). The conduction-band bottom is set by our DFT code's gap, so depths below it from VASP's cells would change by as much against VASP's own.", "DD-RSH-CAM's share of exact exchange comes from the electronic permittivity in r²SCAN, and wasn't made self-consistent. Fitted to the screening in the random-phase approximation on r²SCAN's bands, its inverse range is 1.15 Å⁻¹.", "The search can still miss a lower structure. In 91 settled defects of a random sample, twelve further random starting structures at each charge that they held lowered the least energy at some Fermi level by over 0.1 eV in 11, in r²SCAN's first supercell. The median of those falls was 0.4 eV (17% of the gap), and the largest 1.9 eV. Counting unstable charges too, 27 of 424 states fell by over 0.1 eV. This record's values include no such further random structures.", "To scale any error here, 0.1 eV is 9.1% of this crystal's gap in HSE06. The tests and other runs of ours that the methods' notes cite mostly used earlier builds of the programs."], "on r²SCAN+rVV10": ["Aligned by the mean electrostatic potential, HSE06's valence-band top lies 0.23 eV below r²SCAN+rVV10's, and its conduction-band bottom 0.13 eV above r²SCAN+rVV10's, whose gap is 0.73 eV with the supercell's settings. Unless it is said below, a deep level stays put while those edges move, so its depth changes by that edge's shift.", "With r²SCAN+rVV10, VASP also relaxed the states that are stable or nearly so in a larger supercell, of 96 atoms whose images lie 15.0 Å apart, and corrected them likewise. That changed their energies by −0.01 eV at +1. In that cell they and the perfect crystal were last relaxed with four k-points in place of one, which by itself changed their energies by up to 0.01 eV. One more state was run in that cell, but at a charge of 0 in a form that isn't r²SCAN+rVV10's stable one, a carrier that was held in the first cell didn't stay localised there by our test, which can be too strict, so its energy is less sure. The results include those changes, while the structures are the first cell's. Any other charge takes the change of the nearest one that was repeated. Counting from the valence-band top, the first cell alone gave (+1/0) shallow, about 0.01 eV from the conduction-band bottom by a hydrogen-like model.", "The level (+1/0) is shallow: no deeper state of its electron was found by a search that began in PBEsol, and a hydrogen-like model with a calculated band mass of 0.14 free-electron masses binds it by roughly 0.01 eV. No negative state was found to be stable in the gap (though the crossing (+1/−1) lies only 0.27 eV inside the conduction band).", "At a charge of +1, it has 4 Sb at 2.62 Å, where Al had 4 Sb at 2.66 Å.", "At a charge of −1 it or the atoms near it can rearrange, but the best such structure that was found misses being stable by 0.55 eV where it comes nearest: it has 3 Sb at 2.64 Å, 1 Al at 2.99 Å and 2 Ga at 3.19 Å, where Al had 4 Sb at 2.66 Å (of which 1 Sb is now 4.05 Å away), and lies 1.7 Å off the site.", "These energies put the crystal 4 meV per atom above its competing phases of other formulas, which is within the functional's error, so it is taken as level with them, which narrows the chemical potentials' range or fixes them.", "With the Fermi level at the valence-band top, the formation energy is 4.69 eV at a charge of −2 and 6.75 eV at −3. By these runs those charges are never stable, and in a larger cell the defect may not keep them.", "The chemical potentials rest on energies at 0 K in r²SCAN+rVV10, by our DFT code, of the elements, the host and any competing phases, each relaxed within its symmetry and searched for lower magnetic states in small cells. Those phases were picked from lists of known and predicted crystals by earlier calculations and learned potentials' estimates, so one may have been missed. Unmeasured cells that seem to be only the host with a little of the guest weren't counted."], "on HSE06": ["Our DFT code then relaxed the perfect cell and five of the defect's structures in HSE06, on the same lattice but without dispersion forces. The perfect cell's atoms moved by up to 0.01 Å, which gained 0.00 eV, and the defect's structures were given the same moves beforehand. The valence-band top and the gap of 1.09 eV are HSE06's by our DFT code for the crystal's own cell, whose atoms were relaxed likewise, but on a k-mesh and with its symmetry kept. That hardly changed the gap.", "At each structure's end our DFT code searched for a lower electronic state, with the net spin free. The atoms were held in that search, so it can miss a state that is lower only once they have moved. For the states that count it found none more than 0.03 eV lower.", "With r²SCAN+rVV10, VASP also relaxed the states that are stable or nearly so in a larger supercell, of 96 atoms whose images lie 15.0 Å apart, and corrected them likewise. That changed their energies by −0.01 eV at +1. In that cell they and the perfect crystal were last relaxed with four k-points in place of one, which by itself changed their energies by up to 0.01 eV. One more state was run in that cell, but at a charge of 0 in a form that isn't r²SCAN+rVV10's stable one, a carrier that was held in the first cell didn't stay localised there by our test, which can be too strict, so its energy is less sure. HSE06 wasn't run in that cell, and its energies at those charges are given the same changes. Any other charge takes the change of the nearest one that was repeated.", "As the Fermi level rises through the gap, the defect's charge goes from +1 to 0. (+1/0) is shallow: no deeper state of its electron was found, and a hydrogen-like model with a calculated band mass of 0.14 free-electron masses binds it by roughly 0.01 eV. No negative state was found to be stable in the gap (though the crossing (+1/−1) lies only 0.26 eV inside the conduction band).", "Counting from the valence-band top, the study from r²SCAN+rVV10's energies, in the same gap, has (+1/0) shallow, about 0.01 eV from the conduction-band bottom by a hydrogen-like model.", "At a charge of +1, it has 4 Sb at 2.61 Å, where Al had 4 Sb at 2.66 Å.", "At a charge of −1 it can rearrange, but the best such structure that was found misses being stable by 0.53 eV where it comes nearest: it has 3 Sb at 2.63 Å, 1 Al at 3.01 Å and 1 Ga at 3.20 Å, where Al had 4 Sb at 2.66 Å (of which 1 Sb is now 4.00 Å away), and lies 1.7 Å off the site.", "The defect's own relaxation in HSE06 gained 0.00 eV at +1, 0.00 eV at 0, 0.01 eV at −1, 0.01 eV at −2 and 0.01 eV at −3.", "A shallow level's depth isn't the hybrid's own, since the model takes the mass and permittivity that the study in r²SCAN used."], "on DD-RSH-CAM": ["Our DFT code then relaxed the perfect cell and five of the defect's structures in DD-RSH-CAM, on the same lattice but without dispersion forces. The perfect cell's atoms moved by up to 0.02 Å, which gained 0.02 eV, and the defect's structures were given the same moves beforehand. The valence-band top and the gap of 1.16 eV are DD-RSH-CAM's by our DFT code for the crystal's own cell, whose atoms were relaxed likewise, but on a k-mesh and with its symmetry kept. That narrowed the gap by 0.01 eV. DD-RSH-CAM's share of exact exchange falls from 100% at short range to 8% at long range, which is the inverse of the crystal's electronic permittivity, and is half way between at 0.4 Å.", "At each structure's end our DFT code searched for a lower electronic state, with the net spin free. The atoms were held in that search, so it can miss a state that is lower only once they have moved. For the states that count it found none more than 0.03 eV lower.", "With r²SCAN+rVV10, VASP also relaxed the states that are stable or nearly so in a larger supercell, of 96 atoms whose images lie 15.0 Å apart, and corrected them likewise. That changed their energies by −0.01 eV at +1. In that cell they and the perfect crystal were last relaxed with four k-points in place of one, which by itself changed their energies by up to 0.01 eV. One more state was run in that cell, but at a charge of 0 in a form that isn't r²SCAN+rVV10's stable one, a carrier that was held in the first cell didn't stay localised there by our test, which can be too strict, so its energy is less sure. DD-RSH-CAM wasn't run in that cell, and its energies at those charges are given the same changes. Any other charge takes the change of the nearest one that was repeated.", "As the Fermi level rises through the gap, the defect's charge goes from +1 to 0. (+1/0) is shallow: no deeper state of its electron was found, and a hydrogen-like model with a calculated band mass of 0.14 free-electron masses binds it by roughly 0.01 eV. No negative state was found to be stable in the gap (though the crossing (+1/−1) lies only 0.16 eV inside the conduction band).", "Counting from the valence-band top, the study from r²SCAN+rVV10's energies, in HSE06's gap of 1.1 eV, has (+1/0) shallow, about 0.01 eV from the conduction-band bottom by a hydrogen-like model.", "At a charge of +1, it has 4 Sb at 2.61 Å, where Al had 4 Sb at 2.65 Å.", "At a charge of −1 it can rearrange, but the best such structure that was found misses being stable by 0.33 eV where it comes nearest: it has 3 Sb at 2.62 Å, 1 Al at 3.01 Å and 1 Ga at 3.19 Å, where Al had 4 Sb at 2.65 Å (of which 1 Sb is now 3.97 Å away), and lies 1.7 Å off the site.", "The defect's own relaxation in DD-RSH-CAM gained 0.00 eV at +1, 0.00 eV at 0, 0.01 eV at −1, 0.01 eV at −2 and 0.01 eV at −3.", "A shallow level's depth isn't the hybrid's own, since the model takes the mass and permittivity that the study in r²SCAN used."]}, "run_times": ["HSE06 single point, with a search for lower states, in our DFT code (48 atoms): 128 s on 8 vCPUs (AMD EPYC).", "HSE06 relaxation, with a search for lower states, in our DFT code, 6 runs (48 atoms): 73 to 446 s each on 8 vCPUs (AMD EPYC, Intel Xeon).", "HSE06 band edges of the host in our DFT code (4 atoms): 7 s on 16 vCPUs (AMD EPYC).", "HSE06 relaxation of the host's own cell in our DFT code (4 atoms): 20 s on 8 vCPUs (Intel Xeon).", "HSE06 band edges of the host in our DFT code (4 atoms): 28 s on 8 vCPUs (Intel Xeon).", "DD-RSH-CAM single point, with a search for lower states, in our DFT code (48 atoms): 149 s on 8 vCPUs (AMD EPYC).", "DD-RSH-CAM relaxation, with a search for lower states, in our DFT code, 6 runs (48 atoms): 109 to 753 s each on 8 vCPUs (AMD EPYC, Intel Xeon).", "DD-RSH-CAM band edges of the host in our DFT code (4 atoms): 7 s on 16 vCPUs (AMD EPYC).", "DD-RSH-CAM relaxation of the host's own cell in our DFT code (4 atoms): 11 s on 8 vCPUs (AMD EPYC).", "DD-RSH-CAM band edges of the host in our DFT code (4 atoms): 43 s on 8 vCPUs (Intel Xeon).", "HSE06 single point of a reference in our DFT code, 2 runs (1 to 2 atoms): 7 to 11 s each on 8 vCPUs (AMD EPYC).", "r²SCAN+rVV10 single point, with a search for lower states, in our DFT code, 2 runs (48 atoms): 50 to 51 s each on 8 vCPUs (AMD EPYC, Intel Xeon).", "r²SCAN+rVV10 single point of a reference in our DFT code, 2 runs (1 to 2 atoms): 4 to 5 s each on 8 vCPUs (AMD EPYC)."]}